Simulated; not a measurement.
{"formula": "Ca19In8N7", "space_group": "Fm-3m", "property": "Raman spectrum", "method": {"name": "harmonic modes at Γ, from force constants by displacements in r²SCAN", "program": "The DFT code, with our own scripts for the modes and their symmetries", "known_error": "In our tests on 8 metals, half of 23 measured Raman lines were met within 2.1%, but three were 13 to 15% off."}, "notes": ["Only a few kinds of bond are examined in naming a mode's motion, so it may also stretch others.", "The lines' areas aren't calculated.", "Scattering by magnons is left out.", "The k-points can move a metal's low modes far: in our tests a denser mesh raised one by half in one metal, and made a large imaginary one real in another."], "caution": "Some of these results are doubtful; see the notes after them.", "structure": {"cell": {"a": 14.675}, "sites": [["Ca", "4a", 0, 0, 0], ["Ca", "24e", 0.3337, 0, 0], ["Ca", "48h", 0, 0.1635, 0.1635], ["In", "32f", 0.3246, 0.3246, 0.3246], ["N", "4b", 0.5, 0.5, 0.5], ["N", "24e", 0.174, 0, 0]], "relaxed_in": "r²SCAN", "starting_structure": "a calculated one from the Materials Project"}, "values": {"lines_allowed_by_symmetry": 15, "strongest_line_cm-1": null, "strongest_line_percent_of_area": null, "strongest_line_efficiency_1e-9_per_cm_per_sr": null, "total_efficiency_1e-9_per_cm_per_sr": null, "lines": [{"frequency_cm-1": 63, "symmetry": "T2g", "kinetic_energy_and_motion": "In 98%"}, {"frequency_cm-1": 94, "symmetry": "Eg", "kinetic_energy_and_motion": "In 98%"}, {"frequency_cm-1": 101, "symmetry": "T2g", "kinetic_energy_and_motion": "In 98%"}, {"frequency_cm-1": 140, "symmetry": "A1g", "kinetic_energy_and_motion": "In 100%"}, {"frequency_cm-1": 162, "symmetry": "Eg", "kinetic_energy_and_motion": "Ca 92%"}, {"frequency_cm-1": 163, "symmetry": "T2g", "kinetic_energy_and_motion": "Ca 99%"}, {"frequency_cm-1": 172, "symmetry": "T2g", "kinetic_energy_and_motion": "Ca 92%"}, {"frequency_cm-1": 213, "symmetry": "Eg", "kinetic_energy_and_motion": "Ca 99%"}, {"frequency_cm-1": 227, "symmetry": "T2g", "kinetic_energy_and_motion": "Ca 99%"}, {"frequency_cm-1": 255, "symmetry": "A1g", "kinetic_energy_and_motion": "Ca 93%"}, {"frequency_cm-1": 270, "symmetry": "Eg", "kinetic_energy_and_motion": "Ca 100%"}, {"frequency_cm-1": 298, "symmetry": "A1g", "kinetic_energy_and_motion": "Ca 96%"}, {"frequency_cm-1": 389, "symmetry": "Eg", "kinetic_energy_and_motion": "N 94%; stretches Ca–N"}, {"frequency_cm-1": 412, "symmetry": "T2g", "kinetic_energy_and_motion": "N 95%; stretches Ca–N"}, {"frequency_cm-1": 505, "symmetry": "A1g", "kinetic_energy_and_motion": "N 89%; stretches Ca–N"}], "optical_modes_by_where_symmetry_allows_them": {"Raman": "4A1g + 5Eg + 6T2g", "infrared": "10T1u", "neither Raman nor infrared": "A2g + 2A2u + 2Eu + 5T1g + 5T2u"}}, "ground_state": {"method": "r²SCAN", "program": "dft", "energy_above_hull_meV_per_atom": 0, "magnetic_order": "ferromagnetic", "kind_of_order_is_decided_in_this_method": false}, "notes_on_the_results": {"notes": ["In r²SCAN the crystal has no gap, so any laser would be in resonance.", "A separate calculation of its harmonic spectrum, by frozen waves, found no imaginary mode at its own wavevectors.", "The remaining notes are on the crystal's structure and ground state.", "The magnetic order is undecided, since no order with opposed spins was tried. DFT often gives a metal weak moments that the real one lacks, so this one's may not be real.", "The ground state's bands, in r²SCAN, touch or overlap only slightly, and that functional can close a real gap."]}, "run_times": {"this_property": ["r²SCAN finite-difference Γ-point phonons with their ground state (34 atoms, 5×5×5 k-mesh, spin-polarised): 40 min on 16 vCPUs (AMD EPYC)."]}}